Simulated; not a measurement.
{"formula": "SrCo2In5", "space_group": "Immm", "property": "magnetic moments under pressure", "method": {"name": "r²SCAN, from cells of slightly less and more volume with the shape and atoms relaxed, at 0 K", "program": "dft", "known_error": "In our tests of r²SCAN on three strongly magnetic metals, the net moment's fall with pressure was within 12% of the measured one in two of them, but three times too small in YFe₂, and in 29 crystals whose d ln m/d ln V was 1 or more, another meta-GGA found no magnetic order in half, and typically differed by a factor of two in the rest."}, "notes": ["The remaining notes are on the crystal's structure and ground state.", "r²SCAN puts the magnetic metals Cr, Fe and Co too low in energy beside many of their compounds, so one that has been made can seem unstable, most of all where that element is among its competing phases.", "r²SCAN can give a metal moments that are too large, or that the real one lacks, and can choose the wrong order."], "caution": "The crystal's structure or ground state is in some doubt; see the notes after the results.", "structure": {"cell": {"a": 4.314, "b": 7.802, "c": 10.802}, "sites": [["Sr", "2a", 0, 0, 0], ["Co", "4j", 0.5, 0, 0.263], ["In", "2d", 0.5, 0, 0.5], ["In", "8l", 0, 0.1969, 0.3435]], "relaxed_in": "r²SCAN", "starting_structure": "a guess, made by putting other elements into a known structure and scaling its cell"}, "values": {"log_moment_slope_with_log_volume": 0.98, "hydrostatic_bulk_modulus_GPa": 56.2}, "ground_state": {"method": "r²SCAN", "program": "dft", "energy_above_hull_meV_per_atom": 134, "magnetic_order": "antiferromagnetic"}, "notes_on_the_results": {"notes": ["With 2% less and more volume (steps of 0.02 in ln V), and the shape and atoms relaxed, in the same magnetic order, the pressure changes by +1.18 and −1.07 GPa, which is a bulk modulus of 56.2 GPa. Each 1% of volume changes a by 0.39%, b by 0.24% and c by 0.37%.", "The integral of the spin density's size, which is 0.46 μB per atom, changes by −2.03% when squeezed and by +1.89% when stretched, so d ln m/d ln V is 0.98.", "The remaining notes are on the crystal's structure and ground state.", "In its magnetic order, a distortion strains the crystal by up to 0.3% and shifts atoms by up to 0.01 Å, which is averaged out in the structure that is given."]}, "run_times": {"this_property": ["r²SCAN relaxation in a fixed cell, 7 runs (16 atoms, 288 k-points, spin-polarised): from 69 s (2 steps) to 2.3 min (4 steps) on 16 vCPUs (Intel Xeon), summing to 12 min."]}}